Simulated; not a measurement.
{"formula": "ZrMnP", "space_group": "Pnma", "property": "vacancy", "of": {"defect": "Mn vacancy", "charge": 0}, "method": {"name": "r²SCAN supercell, relaxed in a fixed cell", "program": "dft", "known_error": "In 25 pure metals the vacancy's energy was 0.3 eV from the measured one on average and up to 1.1 eV off; no alloy or metallic compound was checked, and of magnetic compounds only two oxides, whose O vacancies were 0.3 and 0.9 eV too high."}, "notes": ["It is in a ferromagnetic supercell of 48 atoms that repeats every 9.7 Å.", "In the compound the chemical potential of Mn is at most its element's, and wherever it is lower, the vacancy costs less by as much.", "The remaining notes are on the crystal's structure and ground state.", "r²SCAN can give a metal moments that are too large, or that the real one lacks, and can choose the wrong order."], "caution": "The crystal's structure or ground state is in some doubt; see the notes after the results.", "structure": {"cell": {"a": 6.451, "b": 3.631, "c": 7.586}, "sites": [["Zr", "4c", 0.033, 0.25, 0.1761], ["Mn", "4c", 0.1346, 0.25, 0.5598], ["P", "4c", 0.2652, 0.25, 0.8721]], "relaxed_in": "r²SCAN", "starting_structure": "a calculated one from the Materials Project"}, "values": {"formation_energy_with_its_atom_put_in_its_element_eV": 1.27, "the_same_with_no_atom_moved_eV": 1.32, "element_as": "antiferromagnetic δ-Mn (space group Im-3m, lower in r²SCAN than its usual form)", "change_of_net_moment_muB": -2.0}, "ground_state": {"method": "r²SCAN", "program": "dft", "energy_above_hull_meV_per_atom": 0, "magnetic_order": "ferromagnetic", "kind_of_order_is_decided_in_this_method": false}, "notes_on_the_results": {"notes": ["Relaxing moves the nearest atoms: 4 P by under 0.01 Å on average; 2 Mn by under 0.01 Å.", "A learned potential (PET-OMat) gave DFT its first guess, and found no other low minimum by pushing the atoms around this vacancy.", "The remaining notes are on the crystal's structure and ground state.", "Learned potentials relaxed some other structures of this formula and put them higher, and DFT didn't calculate them, so one may still be lower.", "The magnetic order is undecided, since the lowest states are too close to rank with confidence."]}, "run_times": {"this_property": ["The learned potential PET-OMat, relaxations of a supercell with a vacancy (47 atoms, 1 defect position): 27 s on 16 vCPUs (Intel Xeon).", "r²SCAN relaxation in a fixed cell, 2 runs (3×3×3 k-mesh, spin-polarised): 59 s (48 atoms, 4 steps) and 63 s (47 atoms, 5 steps) on 16 vCPUs (AMD EPYC).", "r²SCAN single point, 3 runs (spin-polarised): from 25 s (12 atoms, 864 k-points) to 4.5 min (47 atoms, 6×6×6 k-mesh) on 16 vCPUs (AMD EPYC), summing to 5.8 min.", "r²SCAN single point (12 atoms, 108 k-points, spin-polarised): 13 s on 4 vCPUs (AMD EPYC).", "Together these used 2.2 vCPU-hours.", "Its runs, timed or not, include those on the perfect crystal, but not any shared ones behind its element's energy."]}}